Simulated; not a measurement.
{"formula": "CaYGaO4", "space_group": "Pnma", "property": "infrared spectrum", "method": {"name": "r²SCAN, from the harmonic vibrations at Γ and the Born charges", "program": "dft", "known_error": "In our tests of r²SCAN on 200 measured infrared and Raman lines of 41 crystals, half of the frequencies were within 1.6% and nine in ten within 7%, soft ones worst, but no intensity was compared with a measurement."}, "notes": ["By symmetry, the optical modes are 11Ag + 7B1g + 11B2g + 7B3g, seen in Raman spectra alone; 13B1u + 9B2u + 13B3u, seen in infrared spectra alone; and 10Au, seen in neither.", "Only a few kinds of bond are examined in naming a mode's motion, so it may also stretch others.", "The lines are at their harmonic, transverse frequencies. Stability away from Γ wasn't calculated. Intensities are areas, averaged over directions and for a mole of the formula as it's written. A relative one has the largest as 100, and is null where symmetry forbids the line. Brackets give the direction of the field that is absorbed. Only the main shares of the kinetic energy are given.", "The remaining notes are on the crystal's structure and ground state.", "The gap in r²SCAN is typically 20 to 30% too narrow, by our tests."], "values": {"infrared_active_lines": 35, "strongest_line_cm-1": 328, "its_intensity_km_per_mol": 881, "total_intensity_km_per_mol": 4827, "highest_polar_longitudinal_frequency_cm-1": 740, "lines": [{"frequency_cm-1": 82, "symmetry": "Au", "relative_intensity": null, "raman_active": false, "kinetic_energy": "Ca 42%, Ga 22%, Y 19%"}, {"frequency_cm-1": 87, "symmetry": "B3g", "relative_intensity": null, "raman_active": true, "kinetic_energy": "Y 63%, Ga 24%"}, {"frequency_cm-1": 107, "symmetry": "Ag", "relative_intensity": null, "raman_active": true, "kinetic_energy": "Y 72%"}, {"frequency_cm-1": 114, "symmetry": "B3u (∥ a)", "relative_intensity": 0, "raman_active": false, "kinetic_energy": "Ga 42%, Ca 33%, O 24%", "motion": "shifts GaO₄ groups"}, {"frequency_cm-1": 123, "symmetry": "Au", "relative_intensity": null, "raman_active": false, "kinetic_energy": "Ga 41%, Ca 39%, O 20%"}, {"frequency_cm-1": 123, "symmetry": "B1g", "relative_intensity": null, "raman_active": true, "kinetic_energy": "Ga 58%, Y 29%"}, {"frequency_cm-1": 124, "symmetry": "B2u (∥ b)", "relative_intensity": 1, "raman_active": false, "kinetic_energy": "Ca 70%"}, {"frequency_cm-1": 135, "symmetry": "Ag", "relative_intensity": null, "raman_active": true, "kinetic_energy": "Ga 54%, Y 30%, O 16%", "motion": "shifts GaO₄ groups"}, {"frequency_cm-1": 143, "symmetry": "B2g", "relative_intensity": null, "raman_active": true, "kinetic_energy": "Y 48%, Ga 41%"}, {"frequency_cm-1": 153, "symmetry": "Au", "relative_intensity": null, "raman_active": false, "kinetic_energy": "Ca 44%, Y 33%, O 23%"}, {"frequency_cm-1": 153, "symmetry": "B1u (∥ c)", "relative_intensity": 1, "raman_active": false, "kinetic_energy": "Ga 55%, Y 24%"}, {"frequency_cm-1": 161, "symmetry": "B3u (∥ a)", "relative_intensity": 0, "raman_active": false, "kinetic_energy": "Y 78%"}, {"frequency_cm-1": 166, "symmetry": "B1u (∥ c)", "relative_intensity": 0, "raman_active": false, "kinetic_energy": "Y 76%"}, {"frequency_cm-1": 167, "symmetry": "B2g", "relative_intensity": null, "raman_active": true, "kinetic_energy": "Ga 42%, Y 33%, O 25%", "motion": "shifts GaO₄ groups"}, {"frequency_cm-1": 169, "symmetry": "B2u (∥ b)", "relative_intensity": 10, "raman_active": false, "kinetic_energy": "Y 50%, Ga 27%"}, {"frequency_cm-1": 187, "symmetry": "B3g", "relative_intensity": null, "raman_active": true, "kinetic_energy": "Ga 56%, Y 31%"}, {"frequency_cm-1": 191, "symmetry": "B1u (∥ c)", "relative_intensity": 3, "raman_active": false, "kinetic_energy": "Y 33%, Ga 31%, Ca 21%"}, {"frequency_cm-1": 196, "symmetry": "B3u (∥ a)", "relative_intensity": 10, "raman_active": false, "kinetic_energy": "Ca 55%, Ga 30%"}, {"frequency_cm-1": 199, "symmetry": "B2u (∥ b)", "relative_intensity": 0, "raman_active": false, "kinetic_energy": "Ca 86%"}, {"frequency_cm-1": 201, "symmetry": "B1u (∥ c)", "relative_intensity": 0, "raman_active": false, "kinetic_energy": "Ca 71%"}, {"frequency_cm-1": 209, "symmetry": "Au", "relative_intensity": null, "raman_active": false, "kinetic_energy": "Ca 75%"}, {"frequency_cm-1": 210, "symmetry": "B2g", "relative_intensity": null, "raman_active": true, "kinetic_energy": "Y 58%, Ga 30%"}, {"frequency_cm-1": 213, "symmetry": "B1g", "relative_intensity": null, "raman_active": true, "kinetic_energy": "Y 62%, O 19%, Ga 19%"}, {"frequency_cm-1": 214, "symmetry": "Ag", "relative_intensity": null, "raman_active": true, "kinetic_energy": "Y 61%, Ga 23%, O 16%"}, {"frequency_cm-1": 218, "symmetry": "Ag", "relative_intensity": null, "raman_active": true, "kinetic_energy": "Ga 51%, Y 28%, O 21%", "motion": "shifts GaO₄ groups"}, {"frequency_cm-1": 236, "symmetry": "B3g", "relative_intensity": null, "raman_active": true, "kinetic_energy": "O 96%", "motion": "turns GaO₄ groups"}, {"frequency_cm-1": 241, "symmetry": "B2g", "relative_intensity": null, "raman_active": true, "kinetic_energy": "Y 42%, Ga 42%, O 16%"}, {"frequency_cm-1": 244, "symmetry": "B2u (∥ b)", "relative_intensity": 2, "raman_active": false, "kinetic_energy": "Ca 55%, O 34%"}, {"frequency_cm-1": 260, "symmetry": "B1g", "relative_intensity": null, "raman_active": true, "kinetic_energy": "O 100%", "motion": "turns GaO₄ groups"}, {"frequency_cm-1": 270, "symmetry": "B3u (∥ a)", "relative_intensity": 15, "raman_active": false, "kinetic_energy": "Y 55%, Ca 25%, O 16%"}, {"frequency_cm-1": 271, "symmetry": "Au", "relative_intensity": null, "raman_active": false, "kinetic_energy": "O 68%, Ca 29%", "motion": "turns GaO₄ groups"}, {"frequency_cm-1": 273, "symmetry": "B2u (∥ b)", "relative_intensity": 4, "raman_active": false, "kinetic_energy": "O 66%, Ca 17%, Ga 17%"}, {"frequency_cm-1": 286, "symmetry": "Au", "relative_intensity": null, "raman_active": false, "kinetic_energy": "Ca 34%, Y 24%, O 22%"}, {"frequency_cm-1": 291, "symmetry": "B1u (∥ c)", "relative_intensity": 40, "raman_active": false, "kinetic_energy": "Ca 65%, O 17%, Ga 16%"}, {"frequency_cm-1": 304, "symmetry": "B3u (∥ a)", "relative_intensity": 9, "raman_active": false, "kinetic_energy": "Ca 47%, O 27%, Ga 18%"}, {"frequency_cm-1": 313, "symmetry": "B3g", "relative_intensity": null, "raman_active": true, "kinetic_energy": "O 99%", "motion": "bends GaO₄ groups"}, {"frequency_cm-1": 314, "symmetry": "Ag", "relative_intensity": null, "raman_active": true, "kinetic_energy": "O 95%", "motion": "turns GaO₄ groups"}, {"frequency_cm-1": 316, "symmetry": "B1u (∥ c)", "relative_intensity": 0, "raman_active": false, "kinetic_energy": "O 87%", "motion": "turns GaO₄ groups"}, {"frequency_cm-1": 321, "symmetry": "B3u (∥ a)", "relative_intensity": 74, "raman_active": false, "kinetic_energy": "O 77%, Ca 15%"}, {"frequency_cm-1": 326, "symmetry": "B1g", "relative_intensity": null, "raman_active": true, "kinetic_energy": "O 97%", "motion": "bends GaO₄ groups"}, {"frequency_cm-1": 328, "symmetry": "B2u (∥ b)", "relative_intensity": 100, "raman_active": false, "kinetic_energy": "O 74%, Ca 23%"}, {"frequency_cm-1": 328, "symmetry": "B2g", "relative_intensity": null, "raman_active": true, "kinetic_energy": "O 99%", "motion": "turns GaO₄ groups"}, {"frequency_cm-1": 340, "symmetry": "Au", "relative_intensity": null, "raman_active": false, "kinetic_energy": "O 74%, Ca 23%", "motion": "bends GaO₄ groups"}, {"frequency_cm-1": 341, "symmetry": "B3u (∥ a)", "relative_intensity": 8, "raman_active": false, "kinetic_energy": "Ca 67%, O 18%"}, {"frequency_cm-1": 349, "symmetry": "B1u (∥ c)", "relative_intensity": 7, "raman_active": false, "kinetic_energy": "Ca 66%, O 23%"}, {"frequency_cm-1": 356, "symmetry": "B2u (∥ b)", "relative_intensity": 8, "raman_active": false, "kinetic_energy": "O 84%", "motion": "turns GaO₄ groups"}, {"frequency_cm-1": 362, "symmetry": "Ag", "relative_intensity": null, "raman_active": true, "kinetic_energy": "O 88%", "motion": "bends GaO₄ groups"}, {"frequency_cm-1": 363, "symmetry": "Au", "relative_intensity": null, "raman_active": false, "kinetic_energy": "O 85%", "motion": "turns GaO₄ groups"}, {"frequency_cm-1": 368, "symmetry": "B3g", "relative_intensity": null, "raman_active": true, "kinetic_energy": "O 98%", "motion": "stretches Y–O"}, {"frequency_cm-1": 372, "symmetry": "B3u (∥ a)", "relative_intensity": 16, "raman_active": false, "kinetic_energy": "O 66%, Ca 30%"}, {"frequency_cm-1": 373, "symmetry": "B2u (∥ b)", "relative_intensity": 10, "raman_active": false, "kinetic_energy": "O 93%", "motion": "bends GaO₄ groups"}, {"frequency_cm-1": 376, "symmetry": "Au", "relative_intensity": null, "raman_active": false, "kinetic_energy": "O 94%", "motion": "bends GaO₄ groups"}, {"frequency_cm-1": 377, "symmetry": "B1g", "relative_intensity": null, "raman_active": true, "kinetic_energy": "O 96%", "motion": "turns GaO₄ groups"}, {"frequency_cm-1": 384, "symmetry": "B1u (∥ c)", "relative_intensity": 58, "raman_active": false, "kinetic_energy": "O 73%, Ga 21%", "motion": "bends GaO₄ groups"}, {"frequency_cm-1": 387, "symmetry": "B2g", "relative_intensity": null, "raman_active": true, "kinetic_energy": "O 98%", "motion": "bends GaO₄ groups"}, {"frequency_cm-1": 402, "symmetry": "B1u (∥ c)", "relative_intensity": 15, "raman_active": false, "kinetic_energy": "O 78%", "motion": "bends GaO₄ groups"}, {"frequency_cm-1": 406, "symmetry": "B3u (∥ a)", "relative_intensity": 0, "raman_active": false, "kinetic_energy": "O 75%", "motion": "bends GaO₄ groups"}, {"frequency_cm-1": 406, "symmetry": "Ag", "relative_intensity": null, "raman_active": true, "kinetic_energy": "O 90%", "motion": "bends GaO₄ groups"}, {"frequency_cm-1": 418, "symmetry": "B1u (∥ c)", "relative_intensity": 12, "raman_active": false, "kinetic_energy": "O 81%, Ca 16%"}, {"frequency_cm-1": 438, "symmetry": "B3g", "relative_intensity": null, "raman_active": true, "kinetic_energy": "O 91%", "motion": "bends GaO₄ groups"}, {"frequency_cm-1": 446, "symmetry": "B1g", "relative_intensity": null, "raman_active": true, "kinetic_energy": "O 91%", "motion": "bends GaO₄ groups"}, {"frequency_cm-1": 446, "symmetry": "Ag", "relative_intensity": null, "raman_active": true, "kinetic_energy": "O 84%", "motion": "bends GaO₄ groups"}, {"frequency_cm-1": 462, "symmetry": "B3u (∥ a)", "relative_intensity": 13, "raman_active": false, "kinetic_energy": "O 87%", "motion": "bends GaO₄ groups"}, {"frequency_cm-1": 471, "symmetry": "B2g", "relative_intensity": null, "raman_active": true, "kinetic_energy": "O 79%, Ga 16%", "motion": "bends GaO₄ groups"}, {"frequency_cm-1": 507, "symmetry": "B2g", "relative_intensity": null, "raman_active": true, "kinetic_energy": "O 85%", "motion": "bends GaO₄ groups"}, {"frequency_cm-1": 528, "symmetry": "B2u (∥ b)", "relative_intensity": 48, "raman_active": false, "kinetic_energy": "O 89%", "motion": "stretches Ga–O antisymmetrically"}, {"frequency_cm-1": 529, "symmetry": "B3g", "relative_intensity": null, "raman_active": true, "kinetic_energy": "O 90%", "motion": "stretches Ga–O antisymmetrically"}, {"frequency_cm-1": 531, "symmetry": "B1g", "relative_intensity": null, "raman_active": true, "kinetic_energy": "O 85%", "motion": "stretches Ga–O antisymmetrically"}, {"frequency_cm-1": 532, "symmetry": "Au", "relative_intensity": null, "raman_active": false, "kinetic_energy": "O 86%", "motion": "stretches Ga–O antisymmetrically"}, {"frequency_cm-1": 548, "symmetry": "Ag", "relative_intensity": null, "raman_active": true, "kinetic_energy": "O 89%", "motion": "stretches Ga–O antisymmetrically"}, {"frequency_cm-1": 550, "symmetry": "B2g", "relative_intensity": null, "raman_active": true, "kinetic_energy": "O 89%", "motion": "stretches Ga–O antisymmetrically"}, {"frequency_cm-1": 599, "symmetry": "B3u (∥ a)", "relative_intensity": 38, "raman_active": false, "kinetic_energy": "O 90%", "motion": "stretches Ga–O antisymmetrically"}, {"frequency_cm-1": 621, "symmetry": "B1u (∥ c)", "relative_intensity": 4, "raman_active": false, "kinetic_energy": "O 91%", "motion": "stretches Ga–O"}, {"frequency_cm-1": 644, "symmetry": "B3u (∥ a)", "relative_intensity": 0, "raman_active": false, "kinetic_energy": "O 93%", "motion": "stretches Ga–O"}, {"frequency_cm-1": 645, "symmetry": "Ag", "relative_intensity": null, "raman_active": true, "kinetic_energy": "O 95%", "motion": "stretches Ga–O"}, {"frequency_cm-1": 674, "symmetry": "B1u (∥ c)", "relative_intensity": 38, "raman_active": false, "kinetic_energy": "O 91%", "motion": "stretches Ga–O"}, {"frequency_cm-1": 675, "symmetry": "B2g", "relative_intensity": null, "raman_active": true, "kinetic_energy": "O 98%", "motion": "stretches Ga–O symmetrically"}, {"frequency_cm-1": 676, "symmetry": "B1u (∥ c)", "relative_intensity": 0, "raman_active": false, "kinetic_energy": "O 86%", "motion": "stretches Ga–O antisymmetrically"}, {"frequency_cm-1": 677, "symmetry": "B3u (∥ a)", "relative_intensity": 0, "raman_active": false, "kinetic_energy": "O 92%", "motion": "stretches Ga–O"}, {"frequency_cm-1": 683, "symmetry": "Ag", "relative_intensity": null, "raman_active": true, "kinetic_energy": "O 92%", "motion": "stretches Ga–O"}, {"frequency_cm-1": 692, "symmetry": "B2g", "relative_intensity": null, "raman_active": true, "kinetic_energy": "O 89%", "motion": "stretches Ga–O antisymmetrically"}]}, "structure": {"cell": {"a": 11.355, "b": 6.56, "c": 5.284}, "sites": [["Ca", "4a", 0, 0, 0], ["Y", "4c", 0.2221, 0.25, 0.497], ["Ga", "4c", 0.4032, 0.25, 0.941], ["O", "4c", 0.0525, 0.25, 0.7068], ["O", "4c", 0.3994, 0.25, 0.2826], ["O", "8d", 0.1699, 0.5323, 0.2713]], "relaxed_in": "r²SCAN", "starting_structure": "a calculated one from the Materials Cloud three-dimensional crystals database, as copied in the data set Massive Atomic Diversity"}, "ground_state": {"method": "r²SCAN", "program": "dft", "energy_above_hull_meV_per_atom": 0, "magnetic_order": "none"}, "notes_on_the_results": {"notes": ["The Born charges, as means over directions and each element's atoms, are 2.35 for Ca, 3.79 for Y, 2.62 for Ga and −2.19 for O. A line's dipole needn't follow from the mean Born charges, since their principal values run from −2.91 to −1.70 for O."]}, "run_times": {"this_property": ["r²SCAN DFPT Γ-point phonons, permittivity and Born charges with their ground state (28 atoms, 24 k-points, further k-points of its own for the field's response): 1.9 min on 16 vCPUs (AMD EPYC)."]}}